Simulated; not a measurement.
{"formula": "BaAl2Te4", "space_group": "P4/nbm", "property": "point defect", "of": {"defect": "I on Te's site"}, "method": {"name": "r²SCAN+rVV10 supercell at one k-point, searched from several starting structures in PBEsol, corrected for its size, and set against HSE06's band edges", "program": "VASP 6.6.1, with our DFT code for the band edges and the permittivity, and pydefect 0.10.1 for the correction", "known_error": "Twenty donors' levels were 0.15 eV from measured ones on average, but the seven deeper than 0.1 eV were 0.4 off and the worst 1.4; formation energies were 0.5 eV off for Schottky and Frenkel pairs, nearly all in halides, and a like calculation of neutral oxygen vacancies was 0.8 eV off."}, "notes": ["Charges from +1 to −1 were calculated, in a supercell of 56 atoms whose images lie 13.4 Å apart. There, at one mean-value k-point, away from Γ, VASP relaxed eleven defect structures with PBEsol, and then, with r²SCAN+rVV10, the best at each charge that the defect held. A relaxation stops, often at its first step in the second functional, once it is predicted to gain under 4 meV more in the first or 8 meV in the second, and that gain is counted. One that runs out of steps may have up to 50 meV left. The size correction (after Kumagai and Oba) uses a static permittivity of 8.7 to 10.6 by axis.", "Only the nearest neighbours are listed, so longer bonds may be left out.", "The remaining notes are on the crystal's structure and ground state.", "The gap in r²SCAN+rVV10 is typically 20 to 30% too narrow, by our tests.", "With spin–orbit coupling a gap in r²SCAN+rVV10 is usually too narrow, so it needn't be nearer the real one than the gap without."], "caution": "Some of these results are doubtful; see the notes after them.", "values": {"host_band_gap_eV": 2.25, "stable_charges": [1, 0], "further_charges_may_be_stable": true, "transition_levels": [{"charges": "+1/0", "above_valence_band_eV": null, "below_conduction_band_eV": null}], "formation_energy_with_fermi_level_at_valence_band_top_eV": {"+1": -0.56, "0": null, "-1": 4.13}, "formation_energy_with_fermi_level_in_mid_gap_eV": 0.57, "growth_for_these_energies": {"favours_the_defect": "most", "chemical_potentials_from_elements_at_0_K_eV": {"I": -1.19, "Te": -0.88}, "in_equilibrium_with": ["elemental Al", "solid Al₇Te₁₀ from the Materials Project", "solid BaI₂ from the Materials Project"]}, "unpaired_electrons": {"+1": 0, "0": 1}}, "structure": {"origin_choice": 2, "cell": {"a": 8.551, "c": 6.709}, "sites": [["Ba", "2a", 0.25, 0.25, 0], ["Al", "2c", 0.75, 0.25, 0], ["Al", "2d", 0.75, 0.25, 0.5], ["Te", "8m", 0.0821, 0.9179, 0.2513]], "relaxed_in": "r²SCAN+rVV10", "starting_structure": "a measured one from the Crystallography Open Database"}, "ground_state": {"method": "r²SCAN+rVV10", "program": "our DFT code", "energy_above_hull_meV_per_atom": 0, "magnetic_order": "none"}, "notes_on_the_results": {"notes": ["Aligned by the mean electrostatic potential, HSE06's valence-band top lies 0.23 eV below r²SCAN+rVV10's, and its conduction-band bottom 0.10 eV above r²SCAN+rVV10's, whose gap is 1.93 eV with the supercell's settings. These values leave out spin–orbit coupling, which narrows the ground state's gap by 0.24 eV. Unless it is said below, a deep level stays put while those edges move, so its depth changes by that edge's shift.", "It isn't known whether the defect can turn negative.", "At a charge of +1, it has 2 Al at 2.77 Å and 2 Ba at 3.77 Å, where Te had 2 Al at 2.63 Å and 2 Ba at 3.60 Å. At a charge of 0 the defect has the localised electron. 28% of its orbital is on one Al, with 17% on one I and 30% in all on three Te nearby. The Al's 3 bonds to Te, of 2.60 Å, lengthen by 0.08 Å, and its bond to I, of 2.77 Å, lengthens by 0.31 Å. The Al moves 0.20 Å relative to those neighbours.", "At a charge of −1 it or the atoms near it can rearrange, but the best such structure that was found misses being stable by 0.32 eV where it comes nearest: it has 4 Al at 3.35 to 3.63 Å, 2 Ba at 3.45 Å and 4 Te at 3.59 to 3.93 Å, where Te had 2 Al at 2.63 Å, 2 Ba at 3.60 Å and 1 Te at 3.91 Å, and lies 0.8 Å off the site.", "At a charge of −1 the extra electrons spread widely from each of the search's usual starting structures that settled in PBEsol, whose conduction band lies too low. So four distorted starting structures were relaxed again at a k-point where that band lies 0.30 eV higher. The lowest structure that kept those electrons localised was relaxed in r²SCAN+rVV10 at the usual k-point, and kept them there too.", "These further numbers aren't settled. The distortion that traps the electron costs 0.58 eV, so that its light would peak at 1.54 eV.", "At a charge of 0 the electron is loosely trapped. In our tests such ones came out up to 1.1 eV deeper than in HSE06, so that charge's energy and levels aren't settled.", "These numbers aren't settled, and are only for information. With the Fermi level at the valence-band top, the formation energy came out at 1.57 eV at a charge of 0. A localised carrier's energy is from an orbital of the distorted cell without it, and moves with its band edge from r²SCAN to HSE06. Counted from the valence-band top, the runs put the level (+1/0) at 2.12 eV.", "I₂ is taken as no richer than at 1000 K and 1 bar, and all else is at 0 K. With the Fermi level less than 0.56 eV above the valence-band top its energy is below zero, so it would form until it had pushed the Fermi level back."]}, "run_times": {"this_property": ["Our DFT code, r²SCAN single point, 2 runs (14 atoms): 11 s (24 k-points) and 13 s (72 k-points) on 4 vCPUs (AMD EPYC).", "Our DFT code, r²SCAN single point with band energies (14 atoms, 24 k-points, bands at 34 k-points): 9 s on 16 vCPUs (AMD EPYC).", "Our DFT code, r²SCAN single point with band energies, 2 runs (14 atoms): 11 s (54 k-points, bands at 4 k-points) and 12 s (24 k-points, bands at 11 k-points) on 4 vCPUs (AMD EPYC).", "Our DFT code, HSE06 single point with band energies (14 atoms, 36 k-points, bands at 1 k-point): 1.8 min on 16 vCPUs (Intel Xeon).", "Our DFT code, r²SCAN DFPT Γ-point phonons, permittivity and Born charges with their ground state (14 atoms, 36 k-points, further k-points of its own for the field's response): 14 min on 4 vCPUs (AMD EPYC 7R32).", "pydefect, finite-size charge corrections, 14 runs: 2 to 3 s each on 4 vCPUs (Intel Xeon), summing to 30 s.", "Its runs, timed or not, include those on the perfect crystal, and any on an element, but not those behind its hull of competing phases."]}}